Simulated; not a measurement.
{"property": "migration barrier, by several methods", "host": "Al2O3", "host_structure": "corundum", "defect": "interstitial Fe", "charge": 3, "unpaired_electrons": 1, "definition": "The highest point of the lowest path that was found on which the guest can travel without end in at least one direction, counted from the defect's lowest form (a form is a relaxed local minimum), at a fixed charge and spin. As for diffusion in equilibrium, the path needn't pass through that form, though a guest that starts there has to get out of it first. The guest may take a host atom's site while that atom stays beside it (within 3.3 Å for the lowest form, unless the path has a lower one, and about 4.7 Å on the way, or 0.3 Å more in the larger cell). It leaves out the energy to form the defect, and any trapping at others. That path is r²SCAN's, for travel along [0 0 1]. A rough first look in r²SCAN tried the charges +3, +2, +1 and 0. This one was taken as the lowest of those over part of the gap. It needn't be the stable one at a given Fermi level.", "in_every_method": "The structures are r²SCAN's, in fixed supercells on the host's r²SCAN lattice, and the other methods' values are at those. A method shares the doubts of those that it builds on. There is no zero-point, thermal or spin–orbit term, and the two functionals have no added dispersion term. The number of unpaired electrons is held. A charged cell has a uniform background, and no correction, which would nearly cancel in a barrier.", "check_against_measurements": "The only measured barriers of interstitials in oxides were of H, Li and He in TiO₂, SnO₂ and In₂O₃. The methods agreed far better with each other than with those. The search can miss a lower form or path, which no later method would mend, and a measured barrier can include trapping or be along a harder direction.", "methods": [{"method": "r²SCAN", "program": "dft", "how": "Plane-wave PAW DFT, on the host's r²SCAN lattice, with the supercell fixed and all atoms free. Forms were relaxed from many starts and joined by climbing-image elastic bands, in r²SCAN at 420 eV, in 80 sites with one mean-value k-point. The search then went on from its low forms and hops in 270 sites with the Γ point. In all it took 355 relaxations and 341 bands in r²SCAN. r²SCAN's barrier is from single points on the deciding structures, at 520 eV with one mean-value k-point. Those runs were made earlier, and aren't among the times below.", "known_error": "It missed 5 measured barriers in oxides by 0.42 eV on average (at worst 1.16 too low).", "doubts": ["Some of these results are doubtful; see the notes after them."], "barrier_eV": 3.75, "notes_on_the_results": {"doubts": ["1 of the search's elastic bands or relaxations gave no result, which could hide a lower path.", "If the spin changes on the way, to 3 unpaired electrons, the barrier in r²SCAN in the smaller cell could be as low as 3.35 eV. The crossing between the spins wasn't calculated.", "If the spin changes on the way, to 5 unpaired electrons, the barrier in r²SCAN could be as low as 2.87 eV. The crossing between the spins wasn't calculated.", "In HSE06 the form with 5 unpaired electrons is 0.38 eV lower, and its own barrier is 2.80 eV. That was in the earlier runs, in which HSE06 also relaxed the structures."]}}, {"method": "HSE06", "program": "dft", "how": "r²SCAN's value, plus the change from r²SCAN to HSE06 in self-consistent single points, in 80 sites at 520 eV with one mean-value k-point.", "known_error": "It missed 5 measured barriers in oxides by 0.44 eV on average (at worst 1.17 too low).", "barrier_eV": 3.62}, {"method": "RPA+ on r²SCAN's orbitals", "program": "dft", "how": "r²SCAN's value, plus the change from r²SCAN to exact exchange with random-phase correlation and a local short-range correction, evaluated once on r²SCAN's orbitals. That is for the whole cell of 80 sites at 500 eV, without the cores' correlation, at the one k-point (½, ½, 0).", "known_error": "It missed 5 measured barriers in oxides by 0.47 eV on average (at worst 1.16 too low). Another k-point moved its change by up to 0.24 eV in a test with a small gap, and by 0.03 or less in four others.", "barrier_eV": 3.83, "each_run_with_its_scf": ["8.1 minutes on 32 vCPUs, with 18 GiB", "8.0 minutes on 32 vCPUs, with 18 GiB"]}, {"method": "RPA+ on HSE06's orbitals", "program": "dft", "how": "HSE06's value, plus the change from HSE06 to exact exchange with random-phase correlation and a local short-range correction, evaluated once on HSE06's orbitals. That is for the whole cell of 80 sites at 500 eV, without the cores' correlation, at the one k-point (½, ½, 0).", "known_error": "It missed 5 measured barriers in oxides by 0.47 eV on average (at worst 1.16 too low). Other k-points moved its change by up to 0.05 eV in five hops in Si and Ge.", "barrier_eV": 3.82, "each_run_with_its_scf": ["10.9 minutes on 32 vCPUs, with 26 GiB", "10.9 minutes on 32 vCPUs, with 26 GiB"]}, {"method": "CCSD(T) embedded in RPA+", "program": "dft", "how": "The value in RPA+ on HSE06's orbitals, plus the change when coupled cluster with singles, doubles and perturbative triples replaces it for a region around the defect, in the same cell and at the same k-point. It keeps about 8 to 11 virtual natural orbitals for each occupied one, with an MP2 correction for more. The rest of the crystal stays in RPA+.", "known_error": "It missed 5 measured barriers in oxides by 0.46 eV on average (at worst 1.13 too low). A larger region or more virtual orbitals moved it by up to 0.03 eV in five simple closed-shell hops.", "why_null": "It wasn't run, since a region of whole shells, with all the nearest neighbours of the atoms that change, would have over about 33 occupied orbitals, the limit that was set for these machines' memory.", "barrier_eV": null}], "structures": {"about": "r²SCAN's places in the smaller cell, in Å, of the atoms near the change, at the minimum and then at the saddle, where like atoms are paired by nearness. The saddle needn't lie beside the minimum, so the arrows needn't show a single hop, and an atom's periodic image may be nearer to the guest than the place that is shown.", "unit_cell_ang": [[4.759, 0.0, 0.0], [-2.379, 4.121, 0.0], [0.0, 0.0, 12.995]], "supercell_ang": [[4.759, 8.242, 0.0], [-4.759, 8.242, 0.0], [0.0, -5.495, 8.663]], "atoms": ["Fe 0.00 0.00 0.00 → 0.05 0.04 -2.13", "Al 0.00 0.00 -2.27 → 0.18 -1.17 0.17", "Al -0.01 -2.83 -0.26 → 0.00 -2.88 -1.94", "O -0.74 -1.37 1.07 → -0.96 -1.36 1.37", "O 0.83 -1.34 -1.07 → 0.95 -1.45 -1.30", "O 0.74 -4.25 -1.08 → 0.78 -4.26 -1.14", "O -1.65 -2.61 -1.07 → -1.59 -2.65 -1.11", "O -0.76 -1.26 -3.32 → -0.71 -1.41 -3.20", "O 1.48 -0.03 -3.32 → 1.48 0.00 -3.34", "O -0.71 1.29 -3.31 → -0.70 1.30 -3.32", "O 1.56 0.04 1.06 → 1.40 -0.04 0.90", "O -0.93 -4.12 -3.25 → -0.81 -4.04 -3.18", "O -1.56 -0.04 -1.06 → -1.48 -0.18 -0.95", "O 0.74 1.37 -1.07 → 0.77 1.49 -1.16", "O -0.82 1.34 1.07 → -0.94 1.39 1.15", "O -0.73 -3.98 1.08 → -0.78 -4.05 1.21", "O 1.43 -2.73 1.07 → 1.40 -2.57 1.06", "O 1.63 -2.84 -3.22 → 1.53 -2.83 -3.21", "Al 0.00 0.00 2.27 → -0.11 0.14 2.21", "Al 2.45 -1.43 0.25 → 2.59 -1.44 0.23", "Al 0.00 -2.77 -4.10 → -0.01 -2.74 -4.37", "Al 0.00 0.00 -4.73 → 0.03 0.10 -4.69", "Al -2.46 -1.40 0.25 → -2.47 -1.41 0.30", "Al 0.02 -2.78 2.44 → -0.07 -2.77 2.37", "Al -0.02 2.78 -2.44 → 0.03 2.73 -2.41", "Al 0.00 -5.49 0.24 → -0.03 -5.35 0.26", "Al -2.37 -4.13 -1.92 → -2.42 -4.17 -1.91", "Al 0.00 -5.49 -2.43 → 0.06 -5.59 -2.39", "Al 2.41 -1.37 -2.43 → 2.45 -1.35 -2.48", "Al -2.39 -1.41 -2.44 → -2.41 -1.39 -2.39", "Al 2.37 -4.13 -1.92 → 2.46 -4.20 -1.89", "Al 0.01 2.83 0.26 → -0.02 2.73 0.28", "Al -2.45 1.43 -0.25 → -2.39 1.38 -0.21", "Al 2.46 1.40 -0.25 → 2.39 1.39 -0.28", "O -1.45 -5.48 -1.08 → -1.43 -5.48 -1.10", "O 0.71 -1.29 3.31 → 0.65 -1.23 3.29", "O -1.43 2.73 -1.07 → -1.42 2.69 -1.06", "O 3.09 -2.63 -1.08 → 3.14 -2.65 -1.10", "O 3.08 -0.13 -1.07 → 3.10 -0.14 -1.08", "O -3.08 0.13 1.07 → -3.12 0.15 1.06", "O 1.65 2.61 1.07 → 1.62 2.57 1.09", "O 1.66 -5.38 -3.25 → 1.67 -5.39 -3.25"]}, "run_times": ["r²SCAN single point, in the DFT code, 2 runs (81 atoms): 20 to 22 s each on 16 vCPUs (AMD EPYC).", "HSE06 single point, in the DFT code, 2 runs (81 atoms): 82 to 86 s each on 16 vCPUs (AMD EPYC).", "RPA+ single point on r²SCAN's orbitals, in the DFT code, 2 runs (81 atoms): 481 to 487 s each on 32 vCPUs (AMD EPYC).", "RPA+ single point on HSE06's orbitals, in the DFT code, 2 runs (81 atoms): 653 s each on 32 vCPUs (AMD EPYC)."]}